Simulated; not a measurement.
{"formula": "AuSe", "space_group": "C2/m", "property": "relaxed structure and ground state", "method": {"name": "r²SCAN+D3", "program": "dft", "in_general": "The crystal is relaxed with density functional theory in a plane-wave PAW code, using r²SCAN+D3, with spin. That is r²SCAN, a meta-GGA functional, with the D3(BJ) correction for dispersion forces. DFT starts from a learned potential's guess (PET-MAD or PET-OMat) where that lies near the starting structure, and from the starting structure too where the guess goes far. A few collinear magnetic orders are tried wherever a moment survives, and the relaxation keeps the starting symmetry unless such an order lowers it. All this is at 0 K, for perfectly ordered crystals, without zero-point energy, spin–orbit coupling or a Hubbard U. D3 adds an attraction between pairs of atoms, whose strength goes by their elements and their numbers of neighbours. It is used with Becke–Johnson damping and without its three-body term. D4 has one, but its pair terms differ too, since they depend on charges and have other fitted numbers. In the binding between layers, chains or molecules, that difference outweighed the triples in about half of 38 crystals that we compared. For some elements the pairs' strength can change abruptly with the number of neighbours, which put steps of up to 75 meV per atom in the energies of their measured crystals as we scaled the cells. Such steps turned up with Cr, Mn, Fe, Co, Ni, Ge, Mo, Tc, Ru, Pd, In, Sn, W, Re, Tl and Pb, though seldom with some of them.", "caveats": ["Another known form has the same space group, so a measurement may be of that."]}, "structure": {"cell": {"a": 8.367, "b": 3.683, "c": 6.353, "beta": 105.68}, "sites": [["Au", "2a", 0, 0, 0], ["Au", "2d", 0, 0.5, 0.5], ["Se", "4i", 0.158, 0, 0.7307]], "relaxed_in": "r²SCAN+D3", "starting_structure": "a measured one from the Crystallography Open Database", "before_relaxation": {"space_group": "C2/m", "cell": {"a": 8.355, "b": 3.663, "c": 6.262, "beta": 106.03}, "sites": [["Au", "2a", 0, 0, 0], ["Au", "2d", 0, 0.5, 0.5], ["Se", "4i", 0.162, 0, 0.732]]}}, "values": {"volume_Å3_per_atom": 23.56, "density_g_per_cm3": 9.72, "formation_energy_eV_per_atom": -0.098, "band_gap_eV": 0.0, "magnetic_order": "none"}, "measured": ["Measured at an unlisted temperature: a = 8.355 Å, b = 3.663 Å, c = 6.262 Å and β = 106.03° (Rabenau and Schulz, Journal of the Less Common Metals, 1976; COD 1510294). The relaxed volume is 2.3% larger. In the measured cell, the relaxed fractional coordinates put every atom within 0.04 Å of its measured place."], "notes_on_the_results": {"notes": ["Relaxed AuSe: space group C2/m, 4 atoms in the primitive cell, 23.56 Å³ per atom, 9.72 g/cm³", "Neighbours: Au1 has 6 Se (2 at 2.43 and 4 at 3.44 Å, the nearest two 180° apart). Au2 has 4 Se at 2.50 Å [AuSe₄ square, angles 85 to 95°]. Se has 5 Au (1 at 2.43, 2 at 2.50 and 2 at 3.44 Å). The shortest Au–Au distance is 3.67 Å.", "The strongest bonds, judged by their lengths, form layers, and the shortest contact between those is Au–Se at 3.44 Å.", "Formation energy: −0.098 eV per atom, from fcc Au (space group Fm-3m) and trigonal Se (space group P3_121).", "Magnetism: no moments. No lower state came from starting with parallel spins.", "Band gap (r²SCAN+D3): none, as the valence and conduction bands overlap, by at least 0.03 eV. The density of states at the Fermi level, averaged over about 0.1 eV, is 0.03 per eV per atom."]}, "run_times": {"this_calculation": ["r²SCAN+D3 single point, 5 runs (4 atoms): from 5 s (400 k-points, light settings) to 11 s (400 k-points, spin-polarised, light settings) on 4 vCPUs (AMD EPYC), summing to 39 s.", "r²SCAN+D3 relaxation (4 atoms, 192 k-points, 7 steps): 21 s on 4 vCPUs (AMD EPYC).", "r²SCAN+D3 relaxation (4 atoms, 2,400 k-points, 5 steps): 50 s on 16 vCPUs (AMD EPYC).", "r²SCAN+D3 single point with band energies, 2 runs (4 atoms, 480 k-points): 8 s (bands at 614 k-points) and 10 s (bands at 2,205 k-points) on 16 vCPUs (AMD EPYC).", "r²SCAN+D3 single point with band energies, 3 runs (4 atoms, 480 k-points): from 7 s (bands at 26 k-points) to 8 s (bands at 15 k-points) on 4 vCPUs (AMD EPYC), summing to 23 s.", "s-dftd3, D3 dispersion energies at several volumes (4 atoms): 1 s on 4 vCPUs (AMD EPYC).", "Together these used 24 vCPU-minutes."]}}